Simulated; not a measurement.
{"formula": "BaCa2Se3", "space_group": "P-3m1", "property": "lattice thermal conductivity", "of": {"temperature_K": 300}, "method": {"name": "the phonons' Boltzmann equation with three-phonon, four-phonon and isotope scattering, and wave-like tunnelling between branches, on forces from r²SCAN+rVV10", "program": "The DFT code, phono3py 4.13 and FourPhonon 1.3, with our own scripts for the force constants", "known_error": "In our test of r²SCAN near 300 K on 44 crystals that are bonded in three dimensions, it lay typically 13% above single crystals' measured values and 50% above polycrystals', and one in ten was off by a factor of 2."}, "notes": ["Ba and Ca are ordered here on sites with like surroundings, over which a real sample may mix them at random. The conductivity is the ordered model's. Scattering by disorder is left out, so the disordered alloy's may be several times lower, above all where it mixes unlike masses.", "The conductivity is a mean over directions, for the perfect lattice as it is at 0 K, whether or not that survives to this temperature.", "The force constants were fitted to the forces in 124 randomly displaced supercells, with Born charges found by perturbation theory with r²SCAN.", "The strongest bonds set the cubic forces' share, which says little of a loosely held atom.", "The carriers' medians are weighted by the heat that each mode carries, and that of the free path needn't be the product of the other two. These medians follow whichever modes still carry the heat, so more scattering can raise them.", "Branches are counted from the lowest at each wavevector.", "The phonons' mesh has 2,023 wavevectors, and a listed mode's share of the heat is that of all its equivalent wavevectors together. The modes nearest Γ also stand for the longer waves that the mesh misses, so their shares, and those of the lowest frequencies, depend on the mesh.", "Tunnelling between branches is in the conductivity, and is left out of the shares of the heat and of the medians.", "The grains' walls are taken to scatter every phonon. The values by axis within one grain include tunnelling.", "An element's sites are numbered in the order in which the structure lists them.", "Wavevectors q are in the reciprocal axes of the conventional cell.", "The remaining notes are on the crystal's structure and ground state.", "The gap in r²SCAN+rVV10 is typically 20 to 30% too narrow, by our tests."], "structure": {"cell": {"a": 4.334, "c": 10.692}, "sites": [["Ba", "1a", 0, 0, 0], ["Ca", "2d", "1/3", "2/3", 0.3449], ["Se", "1b", 0, 0, 0.5], ["Se", "2d", "1/3", "2/3", 0.8091]], "relaxed_in": "r²SCAN+rVV10", "starting_structure": "a calculated one from the Open Quantum Materials Database"}, "values": {"conductivity_W_per_m_K": 5.0, "conductivity_by_axis_W_per_m_K": {"a": 5.2, "b": 5.2, "c": 4.6}, "isotopically_pure_conductivity_W_per_m_K": 5.3, "conductivity_in_100_nm_grains_W_per_m_K": 3.6, "conductivity_by_axis_within_one_100_nm_grain_W_per_m_K": {"a": 3.9, "b": 3.9, "c": 2.8}, "frequency_below_which_heat_is_carried_in_100_nm_grains_cm-1": {"50%": 76, "90%": 128}, "percent_of_heat_by_the_lowest_three_branches_in_100_nm_grains": 51, "lattice_thermal_diffusivity_mm2_per_s": 3.6, "isochoric_heat_capacity_MJ_per_m3_K": 1.38, "heat_carriers": {"median_free_path_nm": 22, "median_speed_km_per_s": 1.9, "median_lifetime_ps": 12, "percent_of_heat_capacity_that_carries_half_the_heat": 3.9}, "frequency_below_which_heat_is_carried_cm-1": {"50%": 63, "90%": 121}, "percent_of_heat_by_frequency_cm-1": {"0 to 20": 11, "20 to 40": 19, "40 to 60": 18, "60 to 80": 16, "80 to 100": 14, "100 to 120": 12, "120 to 140": 5, "over 140": 5}, "percent_of_heat_by_branch": {"1": 24, "2": 18, "3": 20, "4": 8, "5": 9, "6": 7, "7 to 18": 14}, "modes_that_carry_the_most_heat": [{"branch": 1, "at": "q = (1/17, 0, 1/7)", "equivalent_wavevectors": 6, "frequency_cm-1": 16, "speed_km_per_s": 2.2, "lifetime_ps": 280, "percent_of_heat": 3.1}, {"branch": 2, "at": "q = (1/17, 0, 1/7)", "equivalent_wavevectors": 6, "frequency_cm-1": 16, "speed_km_per_s": 2.3, "lifetime_ps": 230, "percent_of_heat": 2.7}, {"branch": 3, "at": "q = (0, 0, 1/7)", "equivalent_wavevectors": 2, "frequency_cm-1": 19, "speed_km_per_s": 4.3, "lifetime_ps": 140, "percent_of_heat": 2.1}, {"branch": 1, "at": "q = (1/17, 1/17, 0)", "equivalent_wavevectors": 6, "frequency_cm-1": 20, "speed_km_per_s": 2.2, "lifetime_ps": 180, "percent_of_heat": 1.8}, {"branch": 3, "at": "q = (1/17, 0, 0)", "equivalent_wavevectors": 6, "frequency_cm-1": 23, "speed_km_per_s": 4.5, "lifetime_ps": 24, "percent_of_heat": 1.4}, {"branch": 1, "at": "q = (0, 1/17, 2/7)", "equivalent_wavevectors": 6, "frequency_cm-1": 24, "speed_km_per_s": 2.4, "lifetime_ps": 120, "percent_of_heat": 1.1}, {"branch": 1, "at": "q = (1/17, 1/17, 2/7)", "equivalent_wavevectors": 12, "frequency_cm-1": 29, "speed_km_per_s": 2.2, "lifetime_ps": 69, "percent_of_heat": 1.1}, {"branch": 3, "at": "q = (0, 1/17, 1/7)", "equivalent_wavevectors": 6, "frequency_cm-1": 30, "speed_km_per_s": 4.3, "lifetime_ps": 25, "percent_of_heat": 1.0}], "heat_capacity_weighted_anharmonic_linewidth_percent_of_frequency": 1.1, "cubic_forces_at_classical_thermal_displacements_percent_of_harmonic": 19, "four_phonon_percent_of_heat_carrying_phonons_scattering": 10, "tunnelling_percent_of_conductivity": 2}, "ground_state": {"method": "r²SCAN+rVV10", "program": "dft", "energy_above_hull_meV_per_atom": 37, "magnetic_order": "none"}, "notes_on_the_results": {"notes": ["The conductivity would be 13% higher without four-phonon scattering, and 1% lower in the relaxation-time approximation.", "Our own correction for the longest sound waves, which phono3py's mesh samples poorly, gives 6% of the conductivity.", "By the fitted force constants, the lowest optical mode at Γ is 77 cm⁻¹, moving the atoms mostly perpendicular to c, with 50% of its kinetic energy on Ba, 36% on Se (36% on Se1) and 14% on Ca; and the lowest mode of the waves that double the cell, at A, is 41 cm⁻¹, moving the atoms mostly perpendicular to c, with 59% of its kinetic energy on Ba and 36% on Se (36% on Se2). A mode can be low because its atoms are heavy, so these shares needn't show which atom is held most loosely.", "A separate calculation of its harmonic spectrum, by frozen waves, found no imaginary mode at its own wavevectors."]}, "run_times": {"this_property": ["Drawing of randomly displaced supercells: 1 s on 4 vCPUs (AMD EPYC).", "r²SCAN+rVV10 single point, 94 runs: from 7 s (30 atoms, 8 k-points) to 27 s (30 atoms, 36 k-points) on 16 vCPUs (AMD EPYC), summing to 17 min.", "r²SCAN+rVV10 single point, 34 runs: from 10 s (24 atoms, 2×2×2 k-mesh) to 22 s (18 atoms, 18 k-points) on 4 vCPUs (AMD EPYC), summing to 10 min.", "r²SCAN DFPT permittivity and Born charges with their ground state (6 atoms, 72 k-points, further k-points of its own for the field's response): 44 s on 4 vCPUs (AMD EPYC).", "phono3py and FourPhonon, phonon Boltzmann transport with three-phonon scattering and randomly sampled four-phonon processes, after a fit of force constants to given forces (6 atoms, 2,023 three-phonon q-points): 3.7 min on 16 vCPUs (AMD EPYC).", "Together these used 6.2 vCPU-hours."]}}